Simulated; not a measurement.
{"property": "formation energy and charge levels of a defect in a 2D semiconductor or insulator", "host": "monolayer WS₂ (2H)", "formula": "WS2", "defect": "Cl on a site of S", "symbol": "Cl_S", "series": ["Atoms on a site of S, in monolayer WS₂, with what is put in changing", "Monolayers with Cl on the site of an anion, with the host changing", "Cl_S in monolayer WS₂, with the biaxial strain changing"], "method": "Plane-wave PAW DFT in our DFT code, on a free-standing monolayer that repeats only in its plane, with no symmetry and no vibrations. r²SCAN+rVV10 made 54 rough relaxations in a cell of 48 sites at one k-point, from different sites, remade bonds, random moves and net spins, and from the lowest neutral shapes among 120 relaxations in the learned potential PET-MAD and in another. r²SCAN+rVV10 relaxed the lowest few at each charge in the main cell of 108 sites at Γ, and HSE06, which has no dispersion here, relaxed the lowest few of those, and each charge's shape at the next. r²SCAN+rVV10 also tried HSE06's lowest. rev-vdW-DF2 relaxed only r²SCAN+rVV10's lowest, or failing that HSE06's. Each of these three functionals has its own lattice, which is held. Forces were brought under 0.025 eV/Å. The charges from −2 to +2 were tried. The screened hybrid is a single point on HSE06's structure. It is r²SCAN with a share of exact exchange that follows the sheet's calculated screening, from 7% at short range to 100% at long range. Spin–orbit coupling is only in the values that name it, which are single points with any moment along the normal. Each listed charge's lowest state in the main cell was tested by our DFT code's search for lower electronic states. A charged cell is corrected to a lone defect by our own form of the dielectric-slab correction (after Komsa and others, Phys. Rev. X 4, 031044), with r²SCAN+rVV10's static polarisabilities and the far atoms' potentials. The large cell has 243 sites.", "lab_check_and_known_error": "This kind missed its lab check for levels, sites and ionisation energies, and passed it for the type of doping. The levels were measured by tunnelling in Mo and W dichalcogenides on substrates, while these sheets are free, and are themselves uncertain by 0.1 to 0.35 eV. With spin–orbit shifts added, HSE06's one-electron levels missed 21 measured depths by 0.30 eV on average (14% of the gap, against a mark of 10%), mostly by being shallower, and ordered 87% of clearly different pairs rightly. Its charge transition levels missed 12 by 0.29 eV (15%), the screened hybrid's by 0.27 (14%), and both ordered only 55% rightly. HSE06 had the measured type of doping in 24 of 26 cases, and the site, shape or spin in 10 of 14, some of them measured on thicker crystals, and two hosts' ionisation energies missed by 3% on average. Before doubtful measurements were set aside those were 25 of 29, 10 of 15 and, for three hosts, 6%. No formation energy was checked against a measurement. In r²SCAN+rVV10, and mostly in Mo and W dichalcogenides, a cell about twice as large moved formation energies and levels by 0.02 eV on average (under 1% of the mean energy or gap), though a shallow carrier's can move by 0.2. In that functional VASP repeated 49 formation energies to 0.02 eV on average (0.7% of their mean size), and 99 levels to under 0.01 eV (0.3% of the gap). In 59 cases from across this kind, a search with three times the starts found an HSE06 state that was over 0.1 eV lower (4% of a typical gap) at 10 of 195 charges, by up to 0.85 eV, though at none in a Mo or W dichalcogenide.", "definitions": "A defect counts as named while its guests stay near their sites and no other atom leaves its own by most of a bond. Other defects of the same atoms, such as swaps, weren't searched in full. Charge transition levels are thermodynamic, between the lowest shapes and spins found at each charge, and include the weakly screened energy of charging a sheet in vacuum. Of the band gaps, only the screened hybrid's and G₀W₀'s have that energy too, so a level just beyond another method's edge (a negative depth) can be inside a free sheet's gap. The screened hybrid's depths can be a few tenths of an eV too large, as its gap is mostly wider than G₀W₀'s and lacks spin–orbit coupling. A substrate or a dielectric would narrow the gap, and make donors and acceptors shallower. A carrier spreads over the cell if its mean weight on the outer half of the atoms is over 60% of that on all. A charge that is only such a carrier isn't counted, and a method that doesn't hold a charge has no value for its levels. A defect that is positive at mid-gap acts as a donor, and one that is negative as an acceptor, while a neutral one may still be a deep trap. There two charges are given where a level lies within 0.1 eV, and a neutral defect's spread carrier counts as given up. The screening length is 2π times the in-plane polarisability. One-electron levels are Kohn–Sham eigenvalues above that method's valence band, aligned by the far atoms with no charge correction. They're among the ten bands on either side of the last filled one, less those that spread over the cell. Without spin or spin–orbit coupling each holds two electrons. HSE06's solid reservoirs have r²SCAN+rVV10's cells, which are scaled to its own minimum unless they hold layers, chains or molecules. In a limit that is rich in one of the host's elements, the monolayer sets the other's, and no further compound is considered. A method in which the monolayer is unstable against its elements has no such limits. Heights count from the bent sheet, and nearest atoms are in Å from the defect's middle, with z along the normal. Moments are Hirshfeld's. A small v is a vacancy.", "notes": ["At the charge +2, r²SCAN+rVV10 didn't hold a further hole at the defect.", "In r²SCAN+rVV10 the level to the charge -2 lies well inside the conduction band, and isn't listed."], "host_values": {"lattice_constants_Å": {"HSE06": [3.159], "r²SCAN+rVV10": [3.17], "rev-vdW-DF2": [3.173]}, "bonds_in_HSE06_Å": {"W–S": [2.4]}, "band_gap_eV": {"HSE06": 2.36, "screened hybrid": 2.93, "r²SCAN+rVV10": 1.97, "rev-vdW-DF2": 1.86, "r²SCAN+rVV10 with spin–orbit coupling": 1.71, "G₀W₀ from r²SCAN, on HSE06's structure": 2.7}, "valence_band_from_the_vacuum_eV": {"HSE06": -6.11, "screened hybrid": -6.43, "r²SCAN+rVV10": -5.95, "rev-vdW-DF2": -5.93, "r²SCAN+rVV10 with spin–orbit coupling": -5.72}, "static_screening_length_in_r²SCAN+rVV10_Å": 37.7, "formation_energy_eV_per_formula_unit": {"HSE06": -2.74, "r²SCAN+rVV10": -2.55, "rev-vdW-DF2": -2.49}}, "formation_energy_when_neutral_eV": {"from Cl₂ gas and α-S": {"HSE06": 1.82, "r²SCAN+rVV10": 1.49, "rev-vdW-DF2": 1.55, "r²SCAN+rVV10 in the large cell": 1.5}, "on the two limits": "They are lower bounds, since a guest's own compounds with the host's elements may form first, which can raise them by several eV.", "W-rich, with Cl from Cl₂ gas": {"HSE06": 0.45, "r²SCAN+rVV10": 0.22, "rev-vdW-DF2": 0.3}, "S-rich, with Cl from Cl₂ gas": {"HSE06": 1.82, "r²SCAN+rVV10": 1.49, "rev-vdW-DF2": 1.55}}, "charge_with_the_Fermi_level_at_mid_gap": {"HSE06": "+1", "screened hybrid": "+1", "r²SCAN+rVV10": "+1", "rev-vdW-DF2": "+1"}, "charges_stable_within_the_gap": {"HSE06": [1, 0], "screened hybrid": [1, 0, -1]}, "charge_transition_levels": [{"transition": "(+1/0)", "from_the_vacuum_eV": {"HSE06": -4.61, "screened hybrid": -4.64, "r²SCAN+rVV10": -4.64, "rev-vdW-DF2": -4.71, "r²SCAN+rVV10 with spin–orbit coupling": -4.66, "r²SCAN+rVV10 in the large cell": -4.64}, "above_the_valence_band_eV": {"HSE06": 1.51, "screened hybrid": 1.79, "r²SCAN+rVV10": 1.31, "rev-vdW-DF2": 1.22, "r²SCAN+rVV10 with spin–orbit coupling": 1.07, "r²SCAN+rVV10 in the large cell": 1.31}, "below_the_conduction_band_eV": {"HSE06": 0.86, "screened hybrid": 1.13, "r²SCAN+rVV10": 0.66, "rev-vdW-DF2": 0.64, "r²SCAN+rVV10 with spin–orbit coupling": 0.65, "r²SCAN+rVV10 in the large cell": 0.66}}, {"transition": "(0/-1)", "from_the_vacuum_eV": {"HSE06": -3.69, "screened hybrid": -3.74, "r²SCAN+rVV10": -3.79, "rev-vdW-DF2": -4.04, "r²SCAN+rVV10 with spin–orbit coupling": -3.8, "r²SCAN+rVV10 in the large cell": -3.8}, "above_the_valence_band_eV": {"HSE06": 2.42, "screened hybrid": 2.7, "r²SCAN+rVV10": 2.16, "rev-vdW-DF2": 1.89, "r²SCAN+rVV10 with spin–orbit coupling": 1.92, "r²SCAN+rVV10 in the large cell": 2.15}, "below_the_conduction_band_eV": {"HSE06": -0.06, "screened hybrid": 0.23, "r²SCAN+rVV10": -0.19, "rev-vdW-DF2": -0.03, "r²SCAN+rVV10 with spin–orbit coupling": -0.21, "r²SCAN+rVV10 in the large cell": -0.18}}], "agreement_of_the_methods": "HSE06, r²SCAN+rVV10 and rev-vdW-DF2 agree on the sign of the formation energy from the elements, and span 0.33 eV, or 18% of the largest. HSE06, screened hybrid, r²SCAN+rVV10 and rev-vdW-DF2 agree on its charge at mid-gap. From the vacuum, the 4 functionals' (+1/0) levels span 0.10 eV, or 4% of HSE06's gap. From the vacuum, the 4 functionals' (0/-1) levels span 0.35 eV, or 15% of HSE06's gap.", "states": [{"charge": 1, "method": "HSE06", "net_spin_μB": 0, "structure": "One Cl lies 0.06 Å outwards from a site of S, with 3 W at 2.46 Å.", "Bader_charges_e": ["Cl -0.53"], "one_electron_levels_in_the_gap_eV": {"HSE06": [], "r²SCAN+rVV10 with spin–orbit coupling": ["1.47 (×2): empty", "1.58 (×2): empty"]}, "charge_correction_eV": 0.8, "nearest_atoms": ["Cl 0.00 0.00 1.64", "W 0.00 -1.85 0.02", "W -1.60 0.92 0.02", "W 1.60 0.92 0.02", "S 0.00 0.00 -1.50", "S -1.59 2.75 1.57", "S 1.59 -2.75 1.57", "S 3.17 0.00 1.57", "S 1.59 2.75 1.57", "S -3.17 0.00 1.57", "S -1.59 -2.75 1.57"]}, {"charge": 0, "method": "HSE06", "net_spin_μB": 1, "structure": "One Cl lies 0.26 Å outwards and 0.20 Å sideways from a site of S, with 3 W at 2.48 (×2) and 2.86 Å.", "largest_moments_μB": ["W 0.62", "Cl 0.11", "W 0.06", "W 0.06"], "Bader_charges_e": ["Cl -0.56"], "one_electron_levels_in_the_gap_eV": {"HSE06": ["1.15: up, filled, 61% on W, 27% on S, 12% on Cl"], "r²SCAN+rVV10 with spin–orbit coupling": ["1.10: filled"]}, "nearest_atoms": ["Cl 0.00 0.00 1.83", "W 0.16 -1.73 0.07", "W -1.42 1.01 0.07", "W 1.83 1.05 -0.10", "S -3.02 0.10 1.60", "S -1.43 -2.67 1.60", "S 0.16 0.09 -1.48", "S 3.32 0.13 1.53", "S 1.77 2.81 1.53", "S -1.40 2.86 1.59", "S 1.78 -2.64 1.59"]}, {"charge": -1, "method": "HSE06", "net_spin_μB": 0, "structure": "One Cl lies 0.54 Å outwards and 0.38 Å sideways from a site of S, with 2 W at 2.55 Å. From it, that site's other neighbours are 1 W at 3.19 Å.", "Bader_charges_e": ["Cl -0.57"], "one_electron_levels_in_the_gap_eV": {"HSE06": ["1.42: filled, 61% on W, 29% on S, 10% on Cl"], "r²SCAN+rVV10 with spin–orbit coupling": ["1.09 (×2): filled"]}, "charge_correction_eV": 0.79, "nearest_atoms": ["Cl 0.00 0.00 2.12", "W 0.33 -1.54 0.11", "W -1.17 1.05 0.11", "W 1.93 1.11 -0.17", "S -2.87 0.19 1.60", "S -1.27 -2.58 1.60", "S 1.92 2.85 1.49", "S 3.43 0.23 1.49", "S 0.29 0.17 -1.56", "S 1.94 -2.52 1.59", "S -1.20 2.94 1.59"], "next_states_found": [{"higher_by_eV": {"HSE06": 0.12}, "net_spin_μB": 2, "structure": "One Cl lies 0.51 Å outwards and 0.25 Å sideways from a site of S, with 3 W at 2.51 and 2.94 (×2) Å."}, {"higher_by_eV": {"HSE06": 0.25}, "net_spin_μB": 2, "structure": "One Cl lies 0.43 Å outwards and 0.15 Å sideways from a site of S, with 3 W at 2.54, 2.56 and 2.92 Å."}]}], "run_times": ["r²SCAN+rVV10 single point in our DFT code (48 atoms): 13 s on 4 vCPUs (AMD EPYC).", "r²SCAN+rVV10 rough relaxations of the search, up to eight in turn, in our DFT code, 17 runs (48 atoms): 19 to 13,354 s each on 4 vCPUs (AMD EPYC, Intel Xeon).", "relaxations with a learned potential, and not DFT (48 atoms): 7 s on one shared H100.", "relaxations with the learned potential PET-MAD, and not DFT (48 atoms): 152 s on 16 vCPUs (AMD EPYC).", "r²SCAN+rVV10 single point in our DFT code, 5 runs (108 atoms): 21 to 52 s each on 16 vCPUs (AMD EPYC).", "r²SCAN+rVV10 relaxation in our DFT code, 7 runs (108 atoms): 27 to 137 s each on 16 vCPUs (AMD EPYC, Intel Xeon).", "HSE06 single point in our DFT code (108 atoms): 15 s on one H200.", "HSE06 relaxation in our DFT code, 5 runs (108 atoms): 14 to 20 s each on one H200.", "HSE06 relaxation in our DFT code, 4 runs (108 atoms): 18 to 32 s each on one H100.", "HSE06 search for a lower electronic state in our DFT code, 3 runs (108 atoms): 31 to 42 s each on one H200.", "r²SCAN+rVV10 search for a lower electronic state in our DFT code, 3 runs (108 atoms): 117 to 178 s each on 16 vCPUs (AMD EPYC).", "screened hybrid single point in our DFT code (108 atoms): 20 s on one H200.", "screened hybrid single point with a search for a lower electronic state in our DFT code, 3 runs (108 atoms): 31 to 73 s each on one H200.", "rev-vdW-DF2 single point in our DFT code (108 atoms): 19 s on 16 vCPUs (AMD EPYC).", "rev-vdW-DF2 relaxation with a search for a lower electronic state in our DFT code, 3 runs (108 atoms): 43 to 119 s each on 16 vCPUs (AMD EPYC).", "r²SCAN+rVV10 spin–orbit single point in our DFT code (108 atoms): 9 s on one H200.", "r²SCAN+rVV10 spin–orbit single point with a search for a lower electronic state in our DFT code, 2 runs (108 atoms): 15 to 32 s each on one H200.", "r²SCAN+rVV10 single point in our DFT code (243 atoms): 12 s on one H100.", "r²SCAN+rVV10 relaxation in our DFT code, 3 runs (243 atoms): 43 to 124 s each on 32 vCPUs (AMD EPYC).", "r²SCAN+rVV10 spin–orbit single point with a search for a lower electronic state in our DFT code (108 atoms): 18 s on one H100."]}